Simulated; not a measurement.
{"formula": "Ba2CaAlSi2", "space_group": "Ibam", "property": "magnetic ground state among collinear orders", "method": {"name": "r²SCAN", "program": "dft", "known_error": "On metals with no moment on V to Ni or in an f shell in our tests, it told rightly whether a magnet has a net moment or is an antiferromagnet in 4 of 7, gave moments to 7 of 18 that have no magnetic order, and made weak magnets' moments several times too large. Its competing phases and elements may have used any of our builds. Put on one zero, their energies agreed within 0.13 meV per atom in nine of ten, but about one magnetic run in fifty ended in another state."}, "notes": ["The moments are spins alone, and a site's is that within a sphere whose radius is about 0.4 of its atom's shortest bond.", "The polarisation is averaged over about 0.1 eV."], "caution": "Some of these results are doubtful; see the notes after them.", "structure": {"cell": {"a": 7.041, "b": 14.939, "c": 6.822}, "sites": [["Ba", "8j", 0.2173, 0.3229, 0], ["Ca", "4a", 0, 0, 0.25], ["Al", "4b", 0.5, 0, 0.25], ["Si", "8j", 0.2115, 0.59, 0]], "relaxed_in": "r²SCAN", "starting_structure": "a calculated one from the Alexandria database"}, "values": {"magnetic_order": "ferromagnetic", "kind_of_order_is_decided_in_this_method": false, "net_moment_μB_per_formula_unit": 0.81, "magnetisation_T": 0.053, "site_moments_μB": {"Ba": 0.08, "Ca": 0.04}, "spin_polarisation_at_fermi_level_percent": 62, "list_of_orders": [{"order": "parallel spins", "energy_meV_per_magnetic_atom": 0}, {"order": "no moments", "energy_meV_per_magnetic_atom": 11.7}]}, "ground_state": {"method": "r²SCAN", "program": "dft", "energy_above_hull_meV_per_atom": 72}, "notes_on_the_results": {"notes": ["By their coarse meshes of k-points, the list's energies can be several meV off.", "The magnetic order is undecided, since a rougher run with opposed spins, which are slight within the atomic spheres, ended near or below parallel spins and wasn't followed up. The values are for the lowest of the other states. DFT often gives a metal weak moments that the real one lacks, so this one's may not be real.", "No state is clearly lower than this one, of those found from seven collinear starts. The list's distances and energies, per Ba, are from rougher runs with fewer k-points, on the structure relaxed from parallel spins. With the two compared states relaxed and with the full k-points, the best other state lies 10.7 meV per Ba higher. Most of the moment lies outside the spheres of the atoms that count as magnetic, so these energies aren't couplings between those atoms' spins. One rougher run, whose opposed spins are slight within the atomic spheres, ended 0.4 meV per Ba below parallel spins, and isn't counted among the other states. So parallel spins may lead by less or not at all."]}}